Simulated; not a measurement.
{"formula": "C6H12N4OS", "space_group": "P-1", "property": "spin–orbit splittings at the band edges", "method": {"name": "r²SCAN with spin–orbit coupling", "program": "dft", "known_error": "In our tests on 11 semiconductors with no atom heavier than tellurium, r²SCAN's split-off energies were typically 5% under the measured ones (in Carrier and Wei, arXiv:cond-mat/0403409), while its gaps are usually too narrow, and its spin splittings have had only one test against measurement (Sakano et al., arXiv:1205.3005)."}, "notes": ["The bands, and so the gap, were made self-consistent with spin–orbit coupling, with no atom moved.", "The crystal has an inversion, which with time reversal keeps every level twofold, so no band's spins are split.", "Coordinates of k are in the reciprocal axes of the conventional cell.", "The remaining notes are on the crystal's structure and ground state.", "In a crystal of molecules, the gap in r²SCAN+rVV10 was typically 35 to 45% narrower than by G₀W₀ in our tests."], "values": {"r²SCAN_gap_without_the_coupling_eV": 2.82, "r²SCAN_gap_with_the_coupling_eV": 2.82, "valence_top_at": "zone-boundary point k = (0, 0, 0.5)", "conduction_bottom_at": "zone-boundary point k = (0.5, 0.5, 0)", "valence_spin_splitting_meV": 0, "valence_spin_splitting_coefficient_α_eV_Å": 0, "conduction_spin_splitting_meV": 0, "conduction_spin_splitting_coefficient_α_eV_Å": 0}, "structure": {"cell": {"a": 5.437, "b": 8.379, "c": 9.514, "alpha": 79.09, "beta": 88.83, "gamma": 86.23}, "sites": [["C", "2i", 0.0236, 0.405, 0.16], ["C", "2i", 0.0459, 0.0404, 0.8062], ["C", "2i", 0.1059, 0.8271, 0.2857], ["C", "2i", 0.1896, 0.2287, 0.3785], ["C", "2i", 0.3215, 0.7495, 0.2254], ["C", "2i", 0.4915, 0.6285, 0.3178], ["H", "2i", 0.003, 0.311, 0.0962], ["H", "2i", 0.0602, 1.0134, 0.1012], ["H", "2i", 0.1045, 0.9454, 0.7465], ["H", "2i", 0.1318, 0.6436, 0.6297], ["H", "2i", 0.1307, 0.5046, 0.8621], ["H", "2i", 0.195, 0.4635, 0.1286], ["H", "2i", 0.2117, 0.0854, 0.8447], ["H", "2i", 0.2687, 0.0834, 0.5724], ["H", "2i", 0.3176, 0.3457, 0.7101], ["H", "2i", 0.4673, 0.5053, 0.2994], ["H", "2i", 0.4578, 0.6317, 0.4301], ["H", "2i", 0.4472, 0.2505, 0.0643], ["O", "2i", 0.4486, 0.2925, 0.9602], ["N", "2i", 0.0212, 0.3374, 0.3115], ["N", "2i", 0.0596, 0.7707, 0.4192], ["N", "2i", 0.1423, 0.1677, 0.5189], ["N", "2i", 0.3489, 0.7905, 0.0883], ["S", "2i", 0.4517, 0.165, 0.3014]], "relaxed_in": "r²SCAN+rVV10", "starting_structure": "a measured one from the Crystallography Open Database"}, "ground_state": {"method": "r²SCAN+rVV10", "program": "dft", "energy_above_hull_meV_per_atom": 252, "magnetic_order": "none"}, "notes_on_the_results": {"notes": ["Without the coupling, neither edge is a threefold level that lies clear of the other bands, so no split-off energy is given."]}, "run_times": {"this_property": ["r²SCAN single point, 2 runs (48 atoms): 7 s (24 k-points) and 15 s (96 k-points) on 16 vCPUs (AMD EPYC).", "r²SCAN single point with band energies, 2 runs (48 atoms, 24 k-points): 12 s (bands at 60 k-points) and 15 s (bands at 109 k-points) on 16 vCPUs (AMD EPYC).", "r²SCAN+SOC single point with band energies (48 atoms, 24 k-points, with a search for the band edges over many further k-points): 45 s on 16 vCPUs (AMD EPYC).", "Together these used 25 vCPU-minutes."]}}